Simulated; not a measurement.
{"formula": "V2Co3Al", "space_group": "Cmmm", "property": "magnetic ground state among collinear orders", "method": {"name": "r²SCAN", "program": "dft", "known_error": "On metals of V to Ni other than oxides and halides in our tests, it told rightly whether a magnet has a net moment or is an antiferromagnet in 82 of 96, made strong magnets' net moments 14% too large on average, and gave moments to 13 of 22 that have no magnetic order. Its competing phases and elements may have used any of our builds. Put on one zero, their energies agreed within 0.13 meV per atom in nine of ten, but about one magnetic run in fifty ended in another state."}, "notes": ["The moments are spins alone, and a site's is that within a sphere whose radius is about 0.4 of its atom's shortest bond.", "A label such as Co1 counts that element's sites, in the structure's order.", "The polarisation is averaged over about 0.1 eV.", "Moments that are too large can reverse the polarisation's sign, as they do in iron.", "r²SCAN puts the magnetic metals Cr, Fe and Co too low in energy beside many of their compounds, so one that has been made can seem unstable, most of all where that element is among its competing phases.", "In our tests r²SCAN made most magnetic metals' net moments too large, a few by over half. A weak moment can be several times too large, and even a large one may not be real."], "caution": "Some of these results are doubtful; see the notes after them.", "structure": {"cell": {"a": 4.088, "b": 12.132, "c": 2.867}, "sites": [["V", "4i", 0, 0.3343, 0], ["Co", "2c", 0.5, 0, 0.5], ["Co", "4j", 0, 0.1705, 0.5], ["Al", "2a", 0, 0, 0]], "relaxed_in": "r²SCAN", "starting_structure": "a calculated one from the Alexandria database"}, "values": {"magnetic_order": "ferromagnetic", "kind_of_order_is_decided_in_this_method": true, "net_moment_μB_per_formula_unit": 4.0, "magnetisation_T": 0.66, "site_moments_μB": {"V": 0.33, "Co1": 1.0, "Co2": 1.36, "Al": -0.04}, "spin_polarisation_at_fermi_level_percent": 97, "list_of_orders": [{"order": "parallel spins", "energy_meV_per_magnetic_atom": 0}, {"order": "spins opposed in all of the Co2–V pairs at 2.45 Å, none of the Co1–V pairs at 2.47 Å, all of the Co2–Co2 pairs at 2.81 Å and none of the Co1–Co1 pairs at 2.87 Å", "energy_meV_per_magnetic_atom": 14.5}, {"order": "spins opposed in all of the Co2–Co2 pairs at 2.81 Å and all of the Co1–Co1 pairs at 2.87 Å (no moment on V)", "energy_meV_per_magnetic_atom": 57}]}, "ground_state": {"method": "r²SCAN", "program": "dft", "energy_above_hull_meV_per_atom": 55}, "notes_on_the_results": {"notes": ["By their coarse meshes of k-points, the list's energies can be several meV off.", "This is the lowest state found from 16 collinear starts. The list's distances and energies, per Co, are from rougher runs with fewer k-points, on the structure relaxed from parallel spins. With the two compared states relaxed and with the full k-points, the best other state lies 7.0 meV per Co higher. The best other state turns over less often than the simplest orders do, as with two layers up and two down, or unevenly, as with one spin in four. Against parallel spins, the lowest of the simplest lies at +57 meV per Co with the full k-points. The list leaves out further states, from +64 up.", "The minority spin has a gap of 0.08 eV, with the Fermi level within 0.05 eV of its lower edge."]}}